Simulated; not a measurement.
{"formula": "Mn3RuIr12", "space_group": "P4/mmm", "property": "altermagnetism and spin splitting", "method": {"name": "r²SCAN", "program": "dft", "known_error": "Its classing of a given order agreed with a second analysis for all 137 antiferromagnets in our tests, so it is as sure as the calculated order and structure."}, "notes": ["The values leave out spin–orbit coupling.", "The remaining notes are on the crystal's structure and ground state.", "r²SCAN can give a metal moments that are too large, or that the real one lacks, and can choose the wrong order."], "structure": {"cell": {"a": 3.817, "c": 15.336}, "sites": [["Mn", "1a", 0, 0, 0], ["Mn", "2g", 0, 0, 0.2487], ["Ru", "1b", 0, 0, 0.5], ["Ir", "1c", 0.5, 0.5, 0], ["Ir", "1d", 0.5, 0.5, 0.5], ["Ir", "2h", 0.5, 0.5, 0.2501], ["Ir", "4i", 0, 0.5, 0.125], ["Ir", "4i", 0, 0.5, 0.3763]], "relaxed_in": "r²SCAN", "starting_structure": "a calculated one from the Alexandria database"}, "values": {"is_altermagnet": false, "largest_spin_moment_within_a_sphere_μB": 3.46}, "ground_state": {"method": "r²SCAN", "program": "dft", "energy_above_hull_meV_per_atom": 10, "magnetic_order": "antiferromagnetic"}, "notes_on_the_results": {"notes": ["In the calculated order, spins are opposed in all of the Mn1–Mn2 pairs at 3.81 Å and in none of the Mn1–Mn1 pairs at 3.82 Å. An element's sites are numbered as they come in the structure. The real crystal's pattern can be another.", "It isn't an altermagnet, since a translation takes one spin's atoms to the other's, which makes the two spins' bands the same at every k-point. None of the orders that were searched is one."]}}